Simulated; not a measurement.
{"formula": "Fe4Pt5Cu", "space_group": "P4/mmm", "property": "magnetocrystalline anisotropy and orbital moments", "method": {"name": "r²SCAN with spin–orbit coupling, in the projected form, by second variation, summed by tetrahedra", "program": "dft", "known_error": "On 20 ferromagnetic metals in our tests, given their measured structures and orders, it had the measured easy direction for 16 and the anisotropy constant within a factor of two for 10, but another order can reverse its sign. r²SCAN has no unique form for spins that can tilt. On 60 random magnets with small cells, in the DFT code but with smearing, older PAW data and coarser k-meshes, the spin–orbit part in its multicollinear form, which we trust less, differed from the projected form's by a median of 21%, and had the other sign for 6. In the projected form, second variation came within 10% of self-consistent runs for 56 of the 58 of those that had both."}, "notes": ["The anisotropy field is 2K/M, the magnetic hardness is √(K/μ₀M²), and the bound on the energy product is for a coercivity as large as that field.", "With so heavy an element, second variation can be a third off a self-consistent result.", "The anisotropy is for 0 K, and includes the dipolar energy. We haven't tested the orbital moments against measurements.", "An element's sites are numbered as they come in the structure.", "The remaining notes are on the crystal's structure and ground state.", "r²SCAN puts the magnetic metals Cr, Fe and Co too low in energy beside many of their compounds, so one that has been made can seem unstable, most of all where that element is among its competing phases.", "r²SCAN can give a metal moments that are too large, or that the real one lacks, and can choose the wrong order."], "structure": {"cell": {"a": 2.741, "c": 18.391}, "sites": [["Fe", "2g", 0, 0, 0.1009], ["Fe", "2g", 0, 0, 0.3029], ["Pt", "1c", 0.5, 0.5, 0], ["Pt", "2h", 0.5, 0.5, 0.2017], ["Pt", "2h", 0.5, 0.5, 0.4012], ["Cu", "1b", 0, 0, 0.5]], "relaxed_in": "r²SCAN", "starting_structure": "a calculated one from the Alexandria database"}, "values": {"anisotropy_constant_MJ_per_m3": 8.33, "anisotropy_energy_meV_per_magnetic_atom": 1.8, "easy_axis": "c", "direction_is_clear_of_the_k_point_error": true, "anisotropy_field_T": 17, "magnetic_hardness_parameter": 2.67, "bound_on_the_energy_product_kJ_per_m3": 293, "spin_magnetisation_T": 1.21, "orbital_moments_μB": {"spins along c": {"Fe1": 0.067, "Fe2": 0.066, "Pt1": 0.076, "Pt2": 0.077, "Pt3": 0.047, "Cu": 0.0}, "spins along a": {"Fe1": 0.071, "Fe2": 0.06, "Pt1": 0.086, "Pt2": 0.083, "Pt3": 0.068, "Cu": -0.012}}}, "ground_state": {"method": "r²SCAN", "program": "dft", "energy_above_hull_meV_per_atom": 18, "magnetic_order": "ferromagnetic"}, "notes_on_the_results": {"notes": ["Spin–orbit coupling is added to the collinear state by second variation. In r²SCAN the spin moments within atomic spheres are Fe1 3.29, Fe2 3.30, Pt1 0.41, Pt2 0.40, Pt3 0.27 μB. The magnetic atoms are taken to be those of Fe1 and Fe2.", "The easy axis is c. Spins at right angles to it, along a, cost 1.80 meV per magnetic atom more, so K = 8.33 MJ/m³, to within about 0.16 from the k-points and how they are summed.", "In meV per magnetic atom, the energy along a less that along c is made of +1.86 from spin–orbit coupling in second variation with smearing, +0.00 from removing the smearing and −0.07 from the dipolar fields between the atoms (without a sample's shape). Half the change in each element's spin–orbit energy is Fe −0.45, Pt +2.09, Cu +0.02. That splits what two elements cause together equally between them, and would add up to the first part if second order were exact.", "Orbital moments are means over a site's atoms, projected on orthogonalised (Löwdin) atomic orbitals, in second variation, and positive where parallel to the atom's spin.", "The dipolar part is summed over the spin density of the run without spin–orbit coupling. It leaves out each atom's field on itself, taking an atom to be all the points that lie nearest to it.", "In its projected form, r²SCAN sees the spin density only along the direction that is being tested, so a tilt of the spins away from that direction has no exchange field.", "The finest k-mesh has 8,748 points. The directions' energies are summed on it by tetrahedra, which have no smearing but converge more slowly with the k-mesh. The density, the spin and orbital moments and the elements' shares have a Gaussian smearing of 0.1 eV. The PAW data and the cutoff, of 627 eV, are the defaults of the DFT code."]}, "run_times": {"this_property": ["r²SCAN single point (10 atoms, 324 k-points, spin-polarised): 1.7 min on 4 vCPUs (Intel Xeon).", "NumPy and SciPy, dipolar sum over the spin density: 12 s on 4 vCPUs (Intel Xeon).", "r²SCAN single point with force-theorem magnetic anisotropy, continued from the converged state, 3 runs (10 atoms, 324 k-points, spin-polarised): from 3.9 min to 22 min (8,748-point k-mesh for the non-self-consistent bands) on 4 vCPUs (Intel Xeon), summing to 39 min.", "Together these used 2.7 vCPU-hours."]}}